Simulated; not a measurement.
{"formula": "BiCrAsO6", "space_group": "C2", "property": "magnetic ordering temperature, exchange couplings and magnons", "method": {"name": "r²SCAN+U (U = 1 eV on Cr) fit to collinear orders' energies, with a classical Monte Carlo", "program": "The DFT code and UppASD 6.0.2", "known_error": "On oxides and fluorides with a U it was mostly too low, and came within a quarter of the measured ordering temperature for 7 of 9 in our first test but only 1 of 11 in a second, where it gave 0.1 to 2 times the measured one, and it was far too high for a ferromagnetic iodide."}, "notes": ["These values belong to the calculated collinear order, which may well not be the real one, and another order would have others.", "The couplings are from the energies of collinear orders, with the relaxed crystal held. 26 runs were made, in cells of up to 36 atoms. The k-meshes have 48 to 108 points.", "The model leaves out anisotropy, which can hold a collinear order against a small gain.", "The Curie–Weiss temperature is much rougher than an ordering temperature, and can have the wrong sign where couplings compete.", "A coupling's neighbours are the number of such pairs that an atom of its first site has, on average.", "With the same couplings, quantum spins S would have mean-field and Curie–Weiss temperatures (S + 1)/S times as large as these classical ones.", "With a U the couplings and magnons may still be too strong. Classical spins order too low, which can hide that in the temperature.", "The values leave out spin–orbit coupling.", "The remaining notes are on the crystal's structure and ground state.", "The ground state's two gaps alone don't show whether spin–orbit coupling has inverted the bands.", "r²SCAN+U can choose the wrong magnetic order, or give one to a crystal that really has none."], "caution": "Some of these results are doubtful; see the notes after them.", "values": {"neel_temperature_K": null, "mean_field_temperature_K": null, "curie_weiss_temperature_K": 5.9, "model_keeps_the_order": false, "magnon_bandwidth_meV": null, "mean_spins_with_what_they_induce_μB": {"Cr": 2.0}, "chief_couplings": [{"pair": "Cr–Cr", "distance_Å": 4.95, "neighbours": 4, "spins": "half opposed", "J_meV": 0.24}, {"pair": "Cr–Cr", "distance_Å": 4.97, "neighbours": 2, "spins": "parallel", "J_meV": 0.78}, {"pair": "Cr–Cr", "distance_Å": 5.03, "neighbours": 2, "spins": "opposed", "J_meV": -1.17}, {"pair": "Cr–Cr", "distance_Å": 6.98, "neighbours": 4, "spins": "half opposed", "J_meV": 0.06}, {"pair": "Cr–Cr", "distance_Å": 7.0, "neighbours": 2, "spins": "opposed", "J_meV": -0.02}, {"pair": "Cr–Cr", "distance_Å": 7.06, "neighbours": 4, "spins": "half opposed", "J_meV": 0.31}, {"pair": "Cr–Cr", "distance_Å": 7.15, "neighbours": 2, "spins": "opposed", "J_meV": -0.05}]}, "structure": {"cell": {"a": 5.029, "b": 8.532, "c": 4.974, "beta": 91.23}, "sites": [["Bi", "2a", 0, 0, 0], ["Cr", "2b", 0, 0.6654, 0.5], ["As", "2b", 0, 0.3236, 0.5], ["O", "4c", 0.1253, 0.4847, 0.705], ["O", "4c", 0.1793, 0.1814, 0.7114], ["O", "4c", 0.2002, 0.7993, 0.7089]], "relaxed_in": "r²SCAN+U (U = 1 eV on Cr)", "starting_structure": "a calculated one from the Alexandria database"}, "ground_state": {"method": "r²SCAN+U", "program": "dft", "energy_above_hull_meV_per_atom": 42, "magnetic_order": "antiferromagnetic"}, "notes_on_the_results": {"notes": ["They are fitted to E = −Σ J e·e over pairs of unit vectors, so a positive J favours parallel spins. There are 7 couplings, out to 7.1 Å, which take in those of longer bonds. The fit misses the energies by 0.02 meV per spin, where those energies span 4.2 meV per spin.", "All of one atom's couplings add up to: Cr +4.04 meV. In such a sum each counts as positive where it favours this order. In the model, parallel spins lie 1.3 meV per spin above this order, with the structure held.", "Cooled in UppASD, the model ends in a spiral or canted state, 0.25 meV per spin below this order. That gain is 11.0% of the cooled state's energy. In that state the Cr–Cr pairs at 4.95 Å that are opposed in this order have a mean cosine of +0.15, and the Cr–Cr pairs at 7.06 Å that are opposed in this order have a mean cosine of +0.59.", "In a classical Monte Carlo (UppASD) the cooled state orders at 11 K, against 17 K in mean field. Since that state isn't the collinear order that was calculated, neither of its temperatures is given as a value.", "The remaining notes are on the crystal's structure and ground state.", "In our tests on oxides of tetravalent or pentavalent Cr, so narrow a gap in r²SCAN with a U was typically a quarter of HSE06's. So it may be several times too narrow, though the only one that we could set against measurement was too wide."]}, "run_times": {"this_property": ["r²SCAN+U single point, 26 runs (spin-polarised): from 12 s (18 atoms, 108 k-points) to 57 s (36 atoms, 48 k-points) on 16 vCPUs (AMD EPYC), summing to 13 min.", "UppASD, classical Heisenberg Monte Carlo temperature scan with the model's ground state (2 spins and 20 couplings per cell, supercells of some thousands of spins): 49 s on 16 vCPUs (AMD EPYC).", "Together these used 3.6 vCPU-hours."]}}